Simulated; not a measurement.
{"formula": "Ni3Pt2Ga2", "space_group": "C2/m", "property": "Bader charges", "method": {"name": "r²SCAN, with Bader's analysis of the density", "program": "our DFT code", "known_error": "In our tests on over 100 crystals, our DFT code's and VASP's mean charges of an element differed by 0.01 e in the median, and by about 0.3 e at most, in perchlorates, where our DFT code's match a calculation with all the electrons."}, "notes": ["A Bader charge is not an oxidation state: in a salt it's usually smaller, and in an alloy it also counts how the atoms share the space.", "Our own script averages the atoms' charges, and gives any maximum of the density on a bond between two like atoms of a non-metal or metalloid to those atoms.", "Electrons between the atoms, as in an electride, count as an atom's unless the density has a maximum there.", "The values leave out spin–orbit coupling.", "The remaining notes are on the crystal's structure and ground state.", "r²SCAN can give a metal moments that are too large, or that the real one lacks, and can choose the wrong order."], "caution": "The crystal's structure or ground state is in some doubt; see the notes after the results.", "structure": {"cell": {"a": 8.563, "b": 3.491, "c": 6.101, "beta": 93.65}, "sites": [["Ni", "2a", 0, 0, 0], ["Ni", "4i", 0.2978, 0, 0.8822], ["Pt", "4i", 0.4123, 0, 0.2895], ["Ga", "4i", 0.1319, 0, 0.3882]], "relaxed_in": "r²SCAN", "starting_structure": "a calculated one from the Alexandria database"}, "values": {"mean_charges_e": {"Ni": 0.11, "Pt": -0.88, "Ga": 0.71}, "mean_basin_volumes_Å3": {"Ni": 10.9, "Pt": 18.3, "Ga": 10.9}}, "ground_state": {"method": "r²SCAN", "program": "our DFT code", "energy_above_hull_meV_per_atom": 114, "magnetic_order": "ferromagnetic", "kind_of_order_is_decided_in_this_method": false}, "notes_on_the_results": {"notes": ["The remaining notes are on the crystal's structure and ground state.", "The magnetic order is undecided, since the lowest states are too close to rank with confidence."]}, "run_times": {"this_property": ["Our DFT code, r²SCAN single point with Bader charges (7 atoms, 1,296 k-points, spin-polarised): 51 s on 16 vCPUs (AMD EPYC)."]}}